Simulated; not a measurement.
{"formula": "Nb2Cr4Si5", "space_group": "Ibam", "property": "surface energy and work function", "of": {"face": "(0 1 0)", "terminations": ["Si, with CrSi at 0.99 Å beneath it as cut", "CrSi, with Nb at 1.26 Å beneath it as cut"]}, "method": {"name": "r²SCAN on a slab", "program": "dft", "known_error": "In our r²SCAN tests on four faces of Fe and Ni, work functions were 0.25 to 1.0 eV too low, and Fe's mean surface energy matched measurement; other magnets' are untested."}, "notes": ["The slab was started in the crystal's magnetic order, and no other was tried at the face.", "The surface stress is rough: in our test on one face of a metal, it went from 0.8 to 1.9 N/m with the mesh and the thickness.", "The moments are sizes, for each element's outermost atoms, however deep those lie. Each is within a sphere whose radius is about 0.4 of its atom's shortest bond, so a change in that bond at the face changes the value by that alone.", "The cut breaks 21.9 Cr–Si (2.34 to 2.47 Å), 11.0 Nb–Si (2.70 to 2.72 Å), 5.5 Cr–Cr (3.07 Å) and 5.5 Si–Si (2.34 to 2.35 Å) bonds per nm², for the two new faces together.", "The slab's two sides differ, so its energy and stress are their means, and any pair of numbers is in the order of the terminations.", "The slab is bare and stoichiometric. A learned potential (PET-OMat) chose its cut and starting positions, from which r²SCAN relaxed it, with its middle held. A reconstruction may have been missed, and no other thickness was tried.", "The remaining notes are on the crystal's structure and ground state.", "r²SCAN can give a metal moments that are too large, or that the real one lacks, and can choose the wrong order."], "caution": "Some of these results are doubtful; see the notes after them.", "structure": {"cell": {"a": 7.502, "b": 15.818, "c": 4.86}, "sites": [["Nb", "8j", 0.1211, 0.1423, 0], ["Cr", "8g", 0, 0.3085, 0.25], ["Cr", "8j", 0.2445, 0.4388, 0], ["Si", "4a", 0, 0, 0.25], ["Si", "8j", 0.0786, 0.564, 0], ["Si", "8j", 0.2065, 0.7876, 0]], "relaxed_in": "r²SCAN", "starting_structure": "a calculated one from the Materials Project", "slab": {"atoms": 44, "thickness_A": 15.8, "surface_cell": {"a": 4.86, "b": 7.5, "gamma": 90.1}}}, "values": {"mean_surface_energy_J_per_m2": 1.99, "work_function_eV": [4.75, 4.5], "mean_tensile_surface_stress_averaged_over_directions_N_per_m": 2.6, "outer_atoms_move_out_from_slab_middle_A": [{"Si": -0.09}, {"Si": 0.19, "Cr": 0.04}], "moment_within_spheres_of_topmost_atoms_μB": [{"Cr": 2.38}, {"Cr": 3.27}], "their_moment_within_spheres_in_the_crystal_μB": [{"Cr": {"least": 0.92, "greatest": 1.73}}, {"Cr": {"least": 0.92, "greatest": 1.73}}]}, "ground_state": {"method": "r²SCAN", "program": "dft", "energy_above_hull_meV_per_atom": 0, "magnetic_order": "antiferromagnetic"}, "notes_on_the_results": {"notes": ["Another cut of this face, which the learned potential puts about as low or lower, wasn't calculated to the end or failed a check.", "The remaining notes are on the crystal's structure and ground state.", "In its magnetic order, a distortion strains the crystal by up to 0.2% and shifts atoms by up to 0.04 Å, which is averaged out in the structure that is given."]}, "run_times": {"this_property": ["The learned potential PET-OMat, first guess at the structure, which DFT may not use (22 atoms): 15 s on 4 vCPUs (Intel Xeon).", "The learned potential PET-OMat, screening and relaxations of candidate slabs, 5 runs: from 83 s (at most 96 atoms, 1 face) to 5.8 min (at most 96 atoms, 12 faces) on 16 vCPUs, summing to 15 min.", "r²SCAN relaxation in a fixed cell, 5 runs (spin-polarised, cell with vacuum): from 6.0 min (66 atoms, 20 k-points, 7 steps) to 25 min (88 atoms, 20 k-points, 12 steps) on 16 vCPUs (AMD EPYC), summing to 59 min.", "r²SCAN relaxation in a fixed cell (44 atoms, 32 k-points, spin-polarised, cell with vacuum, 6 steps): 10 s on one H100 GPU.", "r²SCAN single point, 9 runs (spin-polarised): from 3.1 min (22 atoms, 672 k-points) to 17 min (88 atoms, 48 k-points, cell with vacuum) on 16 vCPUs (AMD EPYC), summing to 66 min.", "r²SCAN single point, 2 runs (spin-polarised): 13 s (22 atoms, 720 k-points) and 21 s (44 atoms, 432 k-points) on one H100 GPU.", "Together these used 37 vCPU-hours and 45 s of an H100.", "These runs were for 6 cuts of its faces together."]}}